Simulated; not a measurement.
{"formula": "SbOF3", "space_group": "P-1", "property": "surface energy and band edges", "of": {"face": "(1 0 0)", "termination": "F, with F at 0.21 Å and F at 0.49 Å beneath it as cut"}, "method": {"name": "r²SCAN+rVV10 on a slab, with HSE06 for the band edges that are marked so", "program": "dft", "known_error": "In our tests on ten faces, ionisation energies were on average 0.4 eV off in HSE06 and 0.8 in r²SCAN, and up to 1.1 and 1.7 too low (MgO), and seven faces' affinities 0.3 and 0.4 eV off on average, and up to 0.9 and 1.2; the surface energy is untested."}, "notes": ["Layers, chains or molecules can stay where the learned potential left them, with forces under the limit, so the outer atoms' moves are unsure.", "The cut breaks no bond between nearest neighbours.", "The slab is bare and stoichiometric. A learned potential (PET-OMat) chose its cut and starting positions, from which r²SCAN+rVV10 relaxed it, with its middle held. A reconstruction may have been missed.", "The values leave out spin–orbit coupling.", "The remaining notes are on the crystal's structure and ground state.", "The gap of a halide in r²SCAN+rVV10 is typically 25 to 35% too narrow, by our tests."], "caution": "The crystal's structure or ground state is in some doubt; see the notes after the results.", "values": {"surface_energy_J_per_m2": 0.098, "cleavage_energy_meV_per_A2": 12.2, "ionisation_energy_eV": 10.11, "electron_affinity_eV": 6.45, "ionisation_energy_hse06_eV": 11.12, "electron_affinity_hse06_eV": 6.22, "gap_at_face_eV": 3.66, "tensile_surface_stress_averaged_over_directions_N_per_m": 0.0, "outer_atoms_move_out_from_slab_middle_A": {"F": 0.0}}, "structure": {"cell": {"a": 5.428, "b": 7.787, "c": 8.277, "alpha": 95.44, "beta": 115.02, "gamma": 100.42}, "sites": [["Sb", "2i", 0.0284, 0.0281, 0.2103], ["Sb", "2i", 0.0877, 0.3159, 0.5736], ["O", "2i", 0.0314, 0.7688, 0.6785], ["O", "2i", 0.1288, 0.8903, 0.3969], ["F", "2i", 0.0641, 0.8587, 0.0159], ["F", "2i", 0.184, 0.4475, 0.8003], ["F", "2i", 0.2336, 0.559, 0.5192], ["F", "2i", 0.3437, 0.1038, 0.9061], ["F", "2i", 0.4011, 0.1293, 0.2699], ["F", "2i", 0.4458, 0.2766, 0.6463]], "relaxed_in": "r²SCAN+rVV10", "starting_structure": "a calculated one from the Alexandria database", "slab": {"atoms": 100, "thickness_A": 23.8, "surface_cell": {"a": 7.79, "b": 8.28, "gamma": 95.4}}}, "ground_state": {"method": "r²SCAN+rVV10", "program": "dft", "energy_above_hull_meV_per_atom": 33, "magnetic_order": "none"}, "notes_on_the_results": {"notes": ["The remaining notes are on the crystal's structure and ground state.", "The crystal's relaxation moved far from the starting structure.", "Another structure of this formula, one built by analogy with a form of IOF₃, in space group P2_12_12_1, whose strongest bonds, judged by their lengths, form a three-dimensional network, lies 27 meV per atom below the crystal."]}, "run_times": {"this_property": ["The learned potential PET-OMat, first guess at the structure, which DFT may not use (20 atoms): 11 s on 4 vCPUs (AMD EPYC).", "The learned potential PET-OMat, screening and relaxations of candidate slabs, 4 runs: from 1.8 min (at most 128 atoms, 1 face) to 8.7 min (at most 128 atoms, 13 faces) on 16 vCPUs, summing to 19 min.", "r²SCAN+rVV10 relaxation in a fixed cell, 8 runs (cell with vacuum): from 25 s (40 atoms, 9 k-points, 8 steps) to 53 s (100 atoms, 6 k-points, 5 steps) on 16 vCPUs (AMD EPYC), summing to 5.0 min.", "r²SCAN+rVV10 single point, 14 runs: from 8 s (20 atoms, 48 k-points) to 45 s (100 atoms, 9 k-points, cell with vacuum) on 16 vCPUs (AMD EPYC), summing to 4.1 min.", "r²SCAN+rVV10 single point (20 atoms, 54 k-points): 9 s on 16 vCPUs (AMD EPYC).", "r²SCAN+rVV10 single point with band energies, 4 runs (cell with vacuum): from 47 s (60 atoms, 12 k-points, bands at 29 k-points) to 87 s (100 atoms, 9 k-points, bands at 20 k-points) on 16 vCPUs (AMD EPYC), summing to 3.9 min.", "r²SCAN+rVV10 single point with band energies, 2 runs (20 atoms, bands at 1 k-point): 14 s (18 k-points) and 16 s (24 k-points) on 4 vCPUs (AMD EPYC).", "HSE06 single point with band energies (20 atoms, 18 k-points, bands at 1 k-point): 29 s on 16 vCPUs (AMD EPYC).", "HSE06 single point, 4 runs (cell with vacuum): from 49 s to 62 s (both of those: 40 atoms, 6 k-points) on 16 vCPUs (AMD EPYC), summing to 3.7 min.", "Together these used 9.7 vCPU-hours.", "These runs were for 4 cuts of its faces together."]}}